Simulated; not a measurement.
{"formula": "In3AlO6", "space_group": "R-3", "property": "point defect", "of": {"defect": "Si on Al's site", "site": ["Al", "3a", 0, 0, 0]}, "method": {"name": "r²SCAN supercell at one k-point, searched from several starting structures in PBEsol, relaxed in VASP, given its energies by single points in our DFT code, corrected for its size, and set against HSE06's band edges", "program": "VASP 6.6.1 for the supercells' structures, with our DFT code for their energies, our DFT code for the band edges and the permittivity, and pydefect 0.10.1 for the correction", "known_error": "Twenty donors' levels were 0.15 eV from measured ones on average, but the seven deeper than 0.1 eV were 0.4 off and the worst 1.4; formation energies were 0.5 eV off for Schottky and Frenkel pairs, nearly all in halides, and a like calculation of neutral oxygen vacancies was 0.8 eV off. All those tests but the oxygen vacancies' had VASP's energies for the supercells, and not our DFT code's. The cells weren't relaxed again in our DFT code, which would usually change the energies only slightly."}, "notes": ["Charges from +1 to −1 were calculated, in a supercell of 80 atoms whose images lie 10.5 Å apart. There, at one mean-value k-point, away from Γ, VASP relaxed eleven defect structures with PBEsol, and then, with r²SCAN, the best at each charge that the defect held. A relaxation stops, often at its first step in the second functional, once it is predicted to gain under 4 meV more in the first or 8 meV in the second, and that gain is counted. One that runs out of steps may have up to 50 meV left. The size correction (after Kumagai and Oba) uses a static permittivity of 10.0 to 11.1 by axis. Of two sites it is on the one that is lowest at a charge of +1, by 0.07 eV in PBEsol. Its other charges were started only there, and on another site its levels may differ.", "The remaining notes are on the crystal's structure and ground state.", "The gap of an oxide of Zn, Cd, In or tetravalent Sn in r²SCAN is often half the real one."], "caution": "Some of these results are doubtful; see the notes after them.", "structure": {"cell": {"a": 8.851, "c": 10.459}, "sites": [["In", "18f", 0.0422, 0.267, 0.2066], ["Al", "3a", 0, 0, 0], ["Al", "3b", 0, 0, 0.5], ["O", "18f", 0.0246, 0.1979, 0.4031], ["O", "18f", 0.0265, 0.1829, 0.8877]], "relaxed_in": "r²SCAN", "starting_structure": "a calculated one from the Alexandria database"}, "values": {"host_band_gap_eV": 3.34, "stable_charges": [1, 0], "further_charges_may_be_stable": true, "transition_levels": [{"charges": "+1/0", "above_valence_band_eV": 3.31, "below_conduction_band_eV": 0.03, "kind": "shallow donor"}], "formation_energy_with_fermi_level_at_valence_band_top_eV": {"+1": -2.39, "0": 0.92}, "formation_energy_with_fermi_level_in_mid_gap_eV": -0.72, "growth_for_these_energies": {"favours_the_defect": "most", "chemical_potentials_from_elements_at_0_K_eV": {"Si": -3.05, "Al": -3.67}, "in_equilibrium_with": ["the phases into which the crystal would decompose, in its place", "solid Al₂O₃ from the Materials Project", "solid In₂O₃ from the Materials Project", "solid InO from Alexandria", "solid In₂Si₂O₇ from the Materials Project"]}}, "ground_state": {"method": "r²SCAN", "program": "our DFT code", "energy_above_hull_meV_per_atom": 25, "magnetic_order": "none"}, "notes_on_the_results": {"notes": ["Aligned by the mean electrostatic potential, HSE06's valence-band top lies 0.76 eV below r²SCAN's, and its conduction-band bottom 0.20 eV above r²SCAN's, whose gap is 2.38 eV with the supercell's settings. Unless it is said below, a deep level stays put while those edges move, so its depth changes by that edge's shift.", "The formation energies and levels are from single points in our DFT code with r²SCAN, at the same k-point, on the structures that VASP relaxed: the perfect cell's and the defect's at a charge of +1. The elements' energies are our DFT code's too, as the chemical potentials are. The structures, the spins, the orbitals that decide which states count and the band masses are VASP's. So are r²SCAN's own gap and band edges above.", "The level (+1/0) is shallow: no deeper state of its electron was found by a search that began in PBEsol, and a hydrogen-like model with a calculated band mass of 0.25 free-electron masses binds it by roughly 0.03 eV.", "At a charge of +1, it has 6 O at 1.82 Å, where Al had 6 O at 1.92 Å.", "These energies put the crystal 25 meV per atom above its competing phases of other formulas, which is within the functional's error, so it is taken as level with them, which narrows the chemical potentials' range or fixes them.", "At a charge of −1 the extra electrons spread widely from each of the search's usual starting structures that settled in PBEsol, whose conduction band lies too low. So four distorted starting structures were relaxed again at a k-point where that band lies 1.26 eV higher. None gave a settled structure with those electrons localised in the gap. A DX centre isn't ruled out.", "O₂ is taken as no richer than at 1000 K and 1 bar, and all else is at 0 K. With the Fermi level less than 2.39 eV above the valence-band top its energy is below zero, so it would form until it had pushed the Fermi level back.", "Only the nearest neighbours are listed, so longer bonds may be left out. HSE06 often makes so wide a gap too narrow, by a few tenths of an eV or, in the widest, by over 2 eV, so levels may lie further from one edge or both than is given, and one just inside the true gap may be missed. The edges' error also passes into the formation energies of charged states, and of those with a shallow or localised carrier."]}, "run_times": {"this_property": ["Our DFT code, r²SCAN single point (20 atoms, 54 k-points): 8 s on 4 vCPUs (AMD EPYC).", "Our DFT code, HSE06 single point with band energies (20 atoms, 54 k-points, bands at 2 k-points): 81 s on 16 vCPUs (AMD EPYC).", "Our DFT code, r²SCAN single point with band energies (20 atoms, 81 k-points, bands at 4 k-points): 9 s on 4 vCPUs (AMD EPYC).", "Our DFT code, r²SCAN DFPT Γ-point phonons, permittivity and Born charges with their ground state (20 atoms, 81 k-points, further k-points of its own for the field's response): 68 s on 16 vCPUs (AMD EPYC).", "pydefect, finite-size charge corrections, 10 runs: 2 s each on 4 vCPUs, summing to 20 s.", "Our DFT code, r²SCAN single point, 2 runs (80 atoms, 1 k-point): 18 s and 36 s (charged cell) on 4 vCPUs (Intel Xeon).", "Its runs, timed or not, include those on the perfect crystal, and any on an element, but not those behind its hull of competing phases."]}}